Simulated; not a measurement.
{"formula": "Mo2C", "space_group": "P-31m", "property": "dilute substitutional solute", "of": {"solute": "Cu"}, "method": {"name": "r²SCAN supercell, relaxed in a fixed cell and corrected for its strain", "program": "dft", "known_error": "In pure non-magnetic metals, plain r²SCAN missed 22 measured heats of solution by 0.13 eV on average and up to 0.5, 32 changes of volume by 0.6 Å³ and up to 3.8, with transition metals' the worst, and 18 bindings with a vacancy by 0.07 eV and up to 0.2, and all three heats at saturation were 0.3 to 0.7 eV too high; no compound was checked."}, "notes": ["One atom of Cu took the place of one of Mo or C in a supercell of 72 atoms that repeats every 9.5 Å, and the atoms were relaxed in the fixed cell. Each of three unlike sites was calculated.", "An element's sites are numbered in the order in which the structure lists them."], "caution": "Some of these results are doubtful; see the notes after them.", "values": {"replaces": "Mo", "heat_of_solution_from_its_element_eV": 1.35, "chemical_potential_of_the_replaced_atom_for_that_heat_from_its_element_eV": -0.02, "heat_of_solution_at_saturation_eV": 1.35, "change_of_volume_Å3_per_solute_atom": -1.9}, "structure": {"cell": {"a": 5.214, "c": 4.756}, "sites": [["Mo", "6k", 0.3333, 0, 0.2485], ["C", "1a", 0, 0, 0], ["C", "2d", "1/3", "2/3", 0.5]], "relaxed_in": "r²SCAN", "starting_structure": "a calculated one from the Open Quantum Materials Database"}, "ground_state": {"method": "r²SCAN", "program": "dft", "energy_above_hull_meV_per_atom": 19, "magnetic_order": "none"}, "notes_on_the_results": {"notes": ["Its heat of solution on Mo is 1.35 eV, counted from fcc Cu (space group Fm-3m). That is for the growth of the host that favours the solute most, with a chemical potential, counted from the element at 0 K, of −0.02 eV for Mo, in equilibrium with solid MoC from the Materials Project. The heat would be 3.79 eV on C1 and 3.91 eV on C2, in the growth that favours each. So those differences needn't be site preferences. The Cu prefers the site of Mo to that of C1 by 2.48 eV where the host is grown poorest in Mo, and the site of Mo to that of C1 by 2.41 eV where it is poorest in C. None of the compounds of Cu that were calculated would form first in that growth, so the heat at saturation is the same. The higher the heat at saturation, the less dissolves.", "With the Cu on Mo, relaxing moves the nearest atoms: 3 C by 0.06 Å inwards on average. The Cu ends 0.19 Å off the site, and as nearest neighbours has 3 C at 2.05 to 2.11 Å. By the cell's stress and the host's bulk modulus, each atom of Cu would shrink the crystal by 1.9 Å³, or 15% of a mean atom's volume. The Cu has next to no moment.", "On C1 the Cu would change the volume by +9.3 Å³, ends 0.95 Å off the site, and has 3 Mo at 2.26 Å. On C2 it would change the volume by +10.9 Å³, and has 6 Mo at 2.33 Å.", "No site between the atoms was calculated. Each cell was relaxed again after the Cu had been pushed 0.3 Å off its place, so that no symmetry could hold it. That lowered the cell's energy by 0.45 eV for the lone Cu on C1, and the results above are for that form. A lower form may still have been missed. Zero-point motion and the entropy of vibrations are left out.", "The remaining notes are on the crystal's structure and ground state.", "The crystal lies 19 meV per atom above another structure of this formula, one from the Materials Project in space group Pbcn."]}, "run_times": {"this_property": ["Choice of a supercell: 2 s on 16 vCPUs (AMD EPYC).", "r²SCAN single point, 3 runs: from 3 s (9 atoms, 1,536 k-points) to 4 s (72 atoms, 3×3×3 k-mesh, spin-polarised) on one H100 GPU, summing to 10 s.", "r²SCAN single point, 6 runs: from 9 s (9 atoms, 1,536 k-points) to 7.3 min (72 atoms, 192 k-points) on 16 vCPUs, summing to 16 min.", "r²SCAN single point, 2 runs (72 atoms, 192 k-points): 3.2 to 7.6 min each on 4 vCPUs.", "r²SCAN relaxation in a fixed cell, 9 runs (72 atoms, 3×3×3 k-mesh): from 33 s (6 steps) to 3.9 min (9 steps) on 16 vCPUs (AMD EPYC), summing to 17 min.", "r²SCAN relaxation in a fixed cell (72 atoms, 3×3×3 k-mesh, 5 steps): 6.3 min on 4 vCPUs (Intel Xeon Platinum 8259CL).", "Together these used 10 vCPU-hours and 10 s of an H100.", "Its runs, timed or not, include those on the perfect crystal, but not any shared ones behind its elements' energies and its competing phases."]}}